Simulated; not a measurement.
{"formula": "Ca2ScTaN4", "space_group": "P2/m", "property": "band gap under pressure", "method": {"name": "r²SCAN, from cells of slightly less and more volume with the shape and atoms relaxed, at 0 K", "program": "dft", "known_error": "In our tests of r²SCAN on nine mostly stiff crystals without moments, the gap's dE/d ln V was on average 1.0 eV from the measured one and its dE/dP 7 meV per GPa, though a soft crystal's error per GPa can be many times that."}, "notes": ["The slopes leave out spin–orbit coupling, which can change them."], "caution": "The crystal's structure or ground state is in some doubt; see the notes after the results.", "structure": {"cell": {"a": 5.597, "b": 3.223, "c": 5.823, "beta": 108.54}, "sites": [["Ca", "1a", 0, 0, 0], ["Ca", "1e", 0.5, 0.5, 0], ["Sc", "1f", 0, 0.5, 0.5], ["Ta", "1g", 0.5, 0, 0.5], ["N", "2m", 0.2542, 0, 0.7099], ["N", "2n", 0.2752, 0.5, 0.2894]], "relaxed_in": "r²SCAN", "starting_structure": "a calculated one from the Alexandria database"}, "values": {"gap_slope_with_pressure_meV_per_GPa": -9.0, "gap_slope_with_log_volume_eV": 1.63, "least_direct_gap_slope_with_log_volume_eV": 1.63, "hydrostatic_bulk_modulus_GPa": 182}, "ground_state": {"method": "r²SCAN", "program": "dft", "energy_above_hull_meV_per_atom": 24, "band_gap_eV": 0.27, "band_gap_with_spin_orbit_eV": 0.27, "magnetic_order": "none"}, "notes_on_the_results": {"notes": ["With 1% less and more volume (steps of 0.01 in ln V), and the shape and atoms relaxed, the pressure changes by +1.86 and −1.79 GPa, which is a bulk modulus of 182 GPa. Each 1% of volume changes a by 0.33%, b by 0.33% and c by 0.34%, and the angles too.", "The r²SCAN gap changes by −17 meV when squeezed and by +16 meV when stretched, so dE/d ln V is 1.63 eV and dE/dP is −9.0 meV per GPa.", "The gap stays direct, so the least direct gap has nearly the same slope.", "The remaining notes are on the crystal's structure and ground state.", "In r²SCAN, a gap as narrow as this crystal's is often half the real one, or less."]}, "run_times": {"this_property": ["r²SCAN relaxation in a fixed cell, 7 runs (8 atoms, 384 k-points): from 8 s (1 step) to 13 s (4 steps) on 16 vCPUs (AMD EPYC), summing to 74 s.", "r²SCAN single point with band energies, 3 runs (8 atoms, 240 k-points): from 8 s to 11 s (both of those: bands at 356 k-points) on 16 vCPUs (AMD EPYC), summing to 27 s.", "Together these used 27 vCPU-minutes."]}}